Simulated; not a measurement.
{"formula": "C7H12AgN5S3", "space_group": "P-1", "property": "band gap", "method": {"name": "HSE06, without phonons or spin–orbit coupling, but for the values that name the coupling", "program": "dft", "known_error": "In our tests on crystals of molecules or rare-gas atoms, HSE06's gap was 2 to 4.6 eV narrower than our G₀W₀'s and 3.8 narrower than one measured band gap, though 0.3 above one edge of absorption."}, "notes": ["HSE06's band edges were sought on its k-mesh, at points where the ground state's bands lie at or near their edges, and where its own levels pointed to a narrower gap. So a place that symmetry doesn't fix is usually taken from those bands, and is only rough.", "Coordinates of k are in the reciprocal axes of the conventional cell."], "values": {"band_gap_eV": 4.57, "gap_type": "indirect", "valence_top_at": "zone-boundary point k = (0.5, 0, −0.5)", "conduction_bottom_at": "near k = (−0.16, 0.05, 0.03)", "least_direct_gap_eV": 4.69, "least_direct_gap_at": "near k = (−0.39, 0.15, 0.16)", "band_gap_with_spin_orbit_eV": 4.56}, "structure": {"cell": {"a": 5.669, "b": 8.742, "c": 11.69, "alpha": 91.95, "beta": 96.66, "gamma": 102.16}, "sites": [["Ag", "2i", 0.0571, 0.4411, 0.3539], ["C", "2i", 0.0711, 0.223, 0.0393], ["C", "2i", 0.0672, 0.2107, 0.584], ["C", "2i", 0.0757, 0.9958, 0.3052], ["C", "2i", 0.083, 0.6679, 0.1229], ["C", "2i", 0.2775, 0.9806, 0.4015], ["C", "2i", 0.2776, 0.3392, 0.9945], ["C", "2i", 0.3935, 0.8684, 0.8075], ["N", "2i", 0.1197, 0.137, 0.6783], ["N", "2i", 0.1312, 0.7835, 0.0516], ["N", "2i", 0.1448, 0.4146, 0.9061], ["N", "2i", 0.1517, 0.8598, 0.4699], ["N", "2i", 0.4048, 0.9844, 0.8635], ["H", "2i", 0.0181, 0.1067, 0.3157], ["H", "2i", 0.0288, 0.2667, 0.1217], ["H", "2i", 0.1138, 0.108, 0.0498], ["H", "2i", 0.1314, 0.9862, 0.2197], ["H", "2i", 0.2266, 0.4918, 0.8524], ["H", "2i", 0.2368, 0.8075, 0.5337], ["H", "2i", 0.2822, 0.165, 0.7289], ["H", "2i", 0.2968, 0.8579, 0.0562], ["H", "2i", 0.3459, 0.0909, 0.4527], ["H", "2i", 0.3753, 0.4239, 0.0632], ["H", "2i", 0.4037, 0.2802, 0.956], ["H", "2i", 0.4274, 0.9421, 0.3667], ["S", "2i", 0.2556, 0.37, 0.5395], ["S", "2i", 0.286, 0.6316, 0.2324], ["S", "2i", 0.386, 0.708, 0.7277]], "relaxed_in": "r²SCAN+rVV10", "starting_structure": "a measured one from the Crystallography Open Database"}, "ground_state": {"method": "r²SCAN+rVV10", "program": "dft", "energy_above_hull_meV_per_atom": 133, "band_gap_eV": 3.69, "magnetic_order": "none"}, "notes_on_the_results": {"notes": ["The gap with spin–orbit coupling is HSE06's, less the 0.01 eV that the coupling takes from the gap in r²SCAN on this structure."]}, "run_times": {"this_property": ["HSE06 single point with band energies (56 atoms, 12 k-points, bands at 6 k-points): 40 s on 32 vCPUs (AMD EPYC).", "r²SCAN single point, 2 runs (56 atoms): 11 s (84 k-points) and 14 s (24 k-points) on 16 vCPUs.", "r²SCAN single point with band energies, 3 runs (56 atoms, 24 k-points): from 7 s (bands at 15 k-points) to 40 s (bands at 59 k-points) on 16 vCPUs, summing to 81 s.", "r²SCAN+SOC single point with band energies (56 atoms, 24 k-points, with a search for the band edges over many further k-points): 19 s on 16 vCPUs (AMD EPYC).", "Together these used 55 vCPU-minutes.", "Of these, the runs added for a study of the band edges with spin–orbit coupling (methods run: r²SCAN, r²SCAN+SOC) used 33 vCPU-minutes.", "A calculation may also rest on runs that weren't added for it."]}}